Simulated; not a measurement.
{"formula": "LiMoS2", "space_group": "P-1", "property": "large polarons", "method": {"name": "r²SCAN, by Fröhlich's model and Feynman's solution of it, from the band masses, the Born charges and the vibrations at Γ", "program": "dft", "known_error": "In our tests on six simple semiconductors and halides, the electrons' coupling lay within 20% of the value that follows from measurements in five (listed by Devreese, arXiv:cond-mat/0004497) and was half of it in CuCl (whose measured phonon we took from memory), and holes, edges of d or f bands and compounds of Pb, Bi or Po weren't tested."}, "notes": ["Masses are in electron masses, at the polar phonons' energy from each band edge, and α is the Fröhlich coupling. The model leaves out short-range forces, which can trap a carrier whatever its α.", "Here k is in the reciprocal vectors of the cell that is given.", "The remaining notes are on the crystal's structure and ground state.", "The gap in r²SCAN is typically 20 to 30% too narrow, by our tests."], "caution": "Some of these results are doubtful; see the notes after them.", "structure": {"cell": {"a": 6.261, "b": 6.646, "c": 6.774, "alpha": 61.05, "beta": 89.86, "gamma": 89.76}, "sites": [["Li", "2i", 0.0093, 0.4816, 0.2904], ["Li", "2i", 0.0209, 0.9903, 0.2596], ["Mo", "2i", 0.4965, 0.942, 0.808], ["Mo", "2i", 0.4999, 0.508, 0.7911], ["S", "2i", 0.2272, 0.6558, 0.931], ["S", "2i", 0.2545, 0.1817, 0.8958], ["S", "2i", 0.2804, 0.1535, 0.4294], ["S", "2i", 0.3, 0.678, 0.4091]], "relaxed_in": "r²SCAN", "starting_structure": "a calculated one from the Materials Project"}, "values": {"electron_frohlich_coupling": null, "electron_polaron_binding_meV": null, "electron_polaron_mass_m_e": null, "hole_frohlich_coupling": 1.52, "hole_polaron_binding_meV": 67, "hole_polaron_mass_m_e": 7.3, "mean_longitudinal_polar_phonon_meV": 42}, "ground_state": {"method": "r²SCAN", "program": "dft", "energy_above_hull_meV_per_atom": 12, "magnetic_order": "none"}, "notes_on_the_results": {"notes": ["ε∞ is 11.59 and ε₀ is 15.3, and 1/ε∞ − 1/ε₀, as a mean over directions, is 0.0238. The longitudinal polar modes that screen most lie between 28 and 54 meV.", "Electrons, at a point near k = (0.42, 0.54, 0.39): the conductivity mass is 1.1, and α uses ⟨√m⟩² = 1.3. Summed over the polar modes, α is 0.50, and with a mean phonon of 42 meV the length √(ħ/2mω) is 8.4 Å. The polaron is bound by 21.4 meV, and its mass is 1.2. With the band's anisotropy, the coupling is taken to add to the polaron's mass as α = 0.59 would in a round band. By direction and band, the masses run from about 0.53 to 3.8 or more, so one mass stands for them only roughly. None of these numbers for the electrons counts as a value, since in r²SCAN another valley at the zone-boundary point k = (0.5, 0, 0), or a flat stretch of the band, lies within 0.05 eV of their edge, and the model leaves that out.", "Holes, at the zone-boundary point k = (0.5, 0, 0): the conductivity mass is 5.3, and α uses ⟨√m⟩² = 9.3. Summed over the polar modes, α is 1.52, and with a mean phonon of 44 meV the length √(ħ/2mω) is 3.1 Å. The polaron is bound by 67.4 meV, and its mass is 7.3. With the band's anisotropy, the coupling is taken to add to the polaron's mass as α = 1.69 would in a round band. By direction and band, the masses run from about 2.9 to 67 or more, so one mass stands for them only roughly. So heavy a carrier, with so short a length, may really be a small polaron, which this model doesn't describe.", "With so narrow a calculated gap, ε∞ and a light band's mass can be far off, and the polarons' values with them."]}, "run_times": {"this_property": ["r²SCAN DFPT Γ-point phonons, permittivity and Born charges with their ground state (16 atoms, 120 k-points, further k-points of its own for the field's response): 1.9 min on 16 vCPUs (AMD EPYC).", "r²SCAN single point with band energies, 5 runs (16 atoms, 48 k-points): from 7 s (bands at 51 k-points) to 13 s (bands at 189 k-points) on 16 vCPUs (AMD EPYC), summing to 50 s.", "r²SCAN single point with band energies (16 atoms, 48 k-points, bands at 1 k-point): 12 s on 4 vCPUs (AMD EPYC).", "Together these used 44 vCPU-minutes."]}}